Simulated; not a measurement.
{"formula": "La2S3", "space_group": "Pnma", "property": "sound speeds, the Debye temperature, and rough estimates of the thermal conductivity", "method": {"name": "Christoffel's equation for sound, starting from the crystal as relaxed in rVV10", "program": "VASP 6.6.1", "run_in": "rVV10", "by_quantity": ["Debye temperature, longitudinal speed of sound, transverse speed of sound: rVV10, from the elastic constants"], "in_general": "The elastic constants, from strained cells in the ground state's own method, give the speeds and the Debye temperature. Cahill's model gives the conductivity of a glass, and Slack's formula a rough one for the crystal, with no scattering calculated and the anharmonicity guessed from Poisson's ratio. In our test on 51 measured crystals, with r²SCAN's elastic constants, Slack's was typically off by a factor of 2.6, either way. The ground state's own program gives the stresses. Our own scripts fit the elastic constants to them, and apply the published formulas."}, "structure": {"cell": {"a": 7.668, "b": 4.182, "c": 15.993}, "sites": [["La", "4c", 0.1455, 0.25, 0.2046], ["La", "4c", 0.2649, 0.25, 0.9559], ["S", "4c", 0.0107, 0.25, 0.3905], ["S", "4c", 0.1459, 0.25, 0.7803], ["S", "4c", 0.3715, 0.25, 0.567]], "relaxed_in": "rVV10", "starting_structure": "a measured one from the Crystallography Open Database"}, "values": {"longitudinal_sound_speed_of_a_polycrystal_in_km/s": 4.89, "shear_sound_speed_of_a_polycrystal_in_km/s": 2.61, "Debye_mean_of_the_sound_speeds_in_km/s": 2.91, "highest_sound_speed_in_any_direction_in_km/s": 5.24, "lowest_sound_speed_in_any_direction_in_km/s": 2.29, "acoustic_impedance_of_a_polycrystal_in_MRayl": 23.7, "Debye_temperature_from_the_elastic_constants_in_K": 293, "least_lattice_thermal_conductivity_at_300_K_by_Cahill's_model_in_W/(m_K)": 0.6, "lattice_thermal_conductivity_at_300_K_by_Slack's_formula_in_W/(m_K)": 2.5}, "notes_on_the_results": {"notes": ["Sound, from the elastic constants by VASP's rVV10: in a polycrystal 4.89 km/s lengthwise and 2.61 in shear, from a bulk modulus of 71.9 GPa, a shear modulus of 32.9 GPa and a density of 4.84 g/cm³. Its acoustic impedance is 23.7 MRayl.", "The three waves' speeds in km/s are 4.53, 2.79 and 2.68 along a; 5.24, 2.79 and 2.59 along b; 4.73, 2.68 and 2.59 along c. Over all directions they range from 2.29 to 5.24.", "Debye temperature: 293 K, from a mean speed of 2.91 km/s, which is over the single crystal's directions and weights the slowest waves most.", "Cahill's model gives 0.60 W/(m K) at 300 K for the conductivity that its lattice would have as a glass, which is roughly the least that it could have.", "Slack's formula gives 2.5 W/(m K) at 300 K, for 20 atoms in the primitive cell and a Grüneisen parameter of 1.78, which is only guessed from Poisson's ratio, 0.30. No scattering of phonons was calculated."]}, "run_times": {"this_calculation": ["The learned potential PET-OMat, finite-difference Hessian to precondition DFT's relaxation, 7 runs (20 atoms): 9 to 13 s each on 4 vCPUs (AMD EPYC), summing to 84 s.", "VASP, rVV10 relaxation in a fixed cell for the elastic constants, 7 runs (20 atoms, 36 k-points): from 4.2 min (3 steps) to 15 min (5 steps) on 32 vCPUs, summing to 54 min.", "Together these used 29 vCPU-hours."]}}